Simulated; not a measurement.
{"formula": "Y5Sb3", "space_group": "P6_3/mcm", "property": "surface energy and work function", "of": {"face": "(1 0 -1 1)", "terminations": ["2 Y, with Sb at 0.67 Å beneath it as cut", "Sb, with Y at 0.14 Å beneath it as cut"]}, "method": {"name": "r²SCAN+rVV10 on a slab", "program": "dft", "known_error": "In our r²SCAN tests on four faces of Fe and Ni, work functions were 0.25 to 1.0 eV too low, and Fe's mean surface energy matched measurement; other magnets' are untested."}, "notes": ["The slab was started in the crystal's magnetic order, and no other was tried at the face.", "The surface stress is rough: in our test on one face of a metal, it went from 0.8 to 1.9 N/m with the mesh and the thickness.", "The cut breaks 20.1 Y–Y (3.15 to 3.86 Å) and 19.0 Y–Sb (3.04 to 3.39 Å) bonds per nm², for the two new faces together.", "The slab's two sides differ, so its energy and stress are their means, and any pair of numbers is in the order of the terminations.", "The slab is bare and stoichiometric. A learned potential (PET-OMat) chose its cut and starting positions, from which r²SCAN+rVV10 relaxed it, with its middle held. A reconstruction may have been missed, and no other thickness was tried.", "The values leave out spin–orbit coupling."], "caution": "The crystal's structure or ground state is in some doubt; see the notes after the results.", "values": {"mean_surface_energy_J_per_m2": 1.2, "work_function_eV": [3.01, 3.3], "mean_tensile_surface_stress_averaged_over_directions_N_per_m": 1.1, "outer_atoms_move_out_from_slab_middle_A": [{"Y": {"least": -0.39, "greatest": -0.27}}, {"Sb": -0.04}]}, "structure": {"cell": {"a": 8.953, "c": 6.298}, "sites": [["Y", "4d", "1/3", "2/3", 0], ["Y", "6g", 0.2485, 0, 0.25], ["Sb", "6g", 0.6125, 0, 0.25]], "relaxed_in": "r²SCAN+rVV10", "starting_structure": "a calculated one from the Materials Project", "slab": {"atoms": 48, "thickness_A": 14.7, "surface_cell": {"a": 8.95, "b": 10.95, "gamma": 65.9}}}, "ground_state": {"method": "r²SCAN+rVV10", "program": "dft", "energy_above_hull_meV_per_atom": 0, "magnetic_order": "ferromagnetic", "kind_of_order_is_decided_in_this_method": false}, "notes_on_the_results": {"notes": ["Another cut of this face gives 1.19 J/m².", "The remaining notes are on the crystal's structure and ground state.", "Learned potentials relaxed some other structures of this formula and put them higher, and DFT didn't calculate them, so one may still be lower.", "The magnetic order is undecided, since the lowest states are too close to rank with confidence. DFT often gives a metal weak moments that the real one lacks, so this one's may not be real."]}, "run_times": {"this_property": ["The learned potential PET-OMat, first guess at the structure, which DFT may not use (16 atoms): 9 s on 4 vCPUs (AMD EPYC).", "The learned potential PET-OMat, screening and relaxations of candidate slabs, 3 runs (at most 96 atoms): from 50 s (1 face) to 4.2 min (11 faces) on 16 vCPUs (AMD EPYC), summing to 6.4 min.", "r²SCAN+rVV10 relaxation in a fixed cell, 5 runs (spin-polarised, cell with vacuum, 5 steps): from 63 s (32 atoms, 25 k-points) to 12 min (48 atoms, 20 k-points) on 16 vCPUs (AMD EPYC), summing to 22 min.", "r²SCAN+rVV10 single point, 8 runs (spin-polarised): from 37 s (16 atoms, 539 k-points) to 14 min (48 atoms, 35 k-points, cell with vacuum) on 16 vCPUs (AMD EPYC), summing to 32 min.", "Together these used 16 vCPU-hours.", "These runs were for 5 cuts of its faces together."]}}